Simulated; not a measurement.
{"formula": "SrGaAl", "space_group": "P-6m2", "property": "electric field gradients and quadrupole couplings", "method": {"name": "r²SCAN", "program": "dft", "known_error": "In our tests on 74 crystals, 83 quadrupole couplings of various elements lay typically 10% from the measured ones, and within 25% four times in five, though small ones can be far off."}, "notes": ["The gradients are for atoms at rest. Vzz is the tensor's principal value of largest size. A coupling is the size of eQVzz/h, for the isotope's tabulated quadrupole moment Q (Stone, IAEA, INDC(NDS)-0833, 2021)."], "caution": "Some of these results are doubtful; see the notes after them.", "values": {"sites": {"Sr": {"Vzz_1e21_V_per_m2": -0.95, "asymmetry": 0.0, "isotope": "87Sr", "quadrupole_coupling_size_MHz": 7.01, "highest_NQR_line_MHz": 1.17}, "Ga": {"Vzz_1e21_V_per_m2": 5.24, "asymmetry": 0.0, "isotope": "69Ga", "quadrupole_coupling_size_MHz": 21.7, "highest_NQR_line_MHz": 10.8}, "Al": {"Vzz_1e21_V_per_m2": 1.69, "asymmetry": 0.0, "Vzz_axis": "along c", "isotope": "27Al", "quadrupole_coupling_size_MHz": 5.98, "highest_NQR_line_MHz": 1.8}}}, "structure": {"cell": {"a": 4.379, "c": 4.838}, "sites": [["Sr", "1a", 0, 0, 0], ["Ga", "1d", "1/3", "2/3", 0.5], ["Al", "1f", "2/3", "1/3", 0.5]], "relaxed_in": "r²SCAN", "starting_structure": "a calculated one from the Materials Project"}, "ground_state": {"method": "r²SCAN", "program": "dft", "energy_above_hull_meV_per_atom": 0, "magnetic_order": "none"}, "notes_on_the_results": {"notes": ["By Löwdin's projections, Al's p orbital along the axis of Vzz holds 0.77 electrons, and the two across it 0.72 each on average. These counts move charge from anions to cations, so they compare only between sites with like neighbours, and to about 0.03 electron. In our tests an imbalance of under 0.2 electron followed the gradient poorly.", "At Sr and Ga, a coarser mesh of k-points may change the gradient by up to a quarter, or by 0.04 × 10²¹ V/m² where it is small."]}, "run_times": {"this_property": ["r²SCAN single point with electric field gradients (3 atoms, 15,548 k-points): 11 s on 16 vCPUs (AMD EPYC).", "r²SCAN single point with electric field gradients (3 atoms, 6,137 k-points): 18 s on 4 vCPUs (AMD EPYC).", "r²SCAN single point (3 atoms, 3,150 k-points): 17 s on 4 vCPUs (AMD EPYC).", "Together these used 5.3 vCPU-minutes."]}}